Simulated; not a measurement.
{"formula": "CuCrS2", "space_group": "P3m1", "property": "refractive index and optical absorption", "method": {"name": "r²SCAN by independent particles, moved to HSE06's gap, without excitons, local fields, phonons or spin–orbit coupling", "program": "dft", "known_error": "We have no test on magnets, and in our tests on 54 other crystals with direct gaps over 1.2 eV, it missed the refractive index measured below the gap by 3% on average."}, "notes": ["In a magnet one shift for all transitions is crude, and those within an ion's own shell, which colour many such crystals, are missing.", "HSE06 can open a false gap in a magnetic chalcogenide, pnictide or intermetallic compound of V, Cr, Fe, Co or Ni that is really a metal, or make a real gap far too wide: in one of our tests three times the measured one.", "The onsets share the error of HSE06's gap. In our tests on 44 magnetic insulators of 3d metals, HSE06 missed the measured gap, mostly an edge of absorption, by 0.7 eV on average, and was usually too wide.", "The remaining notes are on the crystal's structure and ground state.", "r²SCAN can choose the wrong magnetic order, or give one to a crystal that really has none."], "caution": "The crystal's structure or ground state is in some doubt; see the notes after the results.", "structure": {"cell": {"a": 3.545, "c": 6.008}, "sites": [["Cu", "1a", 0, 0, 0], ["Cr", "1b", "1/3", "2/3", 0.4276], ["S", "1a", 0, 0, 0.6336], ["S", "1c", "2/3", "1/3", 0.1913]], "relaxed_in": "r²SCAN", "starting_structure": "a calculated one from the Open Quantum Materials Database"}, "values": {"refractive_index_at_long_wavelengths": 3.31, "electronic_permittivity": 11.0, "refractive_index_at_589_nm": 4.81, "refractive_index_at_589_nm_by_polarisation": {"across c": 4.97, "along c": 4.47}, "birefringence_at_long_wavelengths": 0.017, "birefringence_at_589_nm": 0.506, "abbe_number": null, "onset_of_direct_absorption_at_1_per_μm_eV": 1.91, "onset_above_band_gap_eV": 0.48, "onset_of_direct_absorption_at_10_per_μm_eV": 2.06, "direct_absorption_at_589_nm_per_μm": 16, "efficiency_of_an_ideal_solar_cell_0.5_μm_thick_by_direct_absorption_percent": 17.0}, "ground_state": {"method": "r²SCAN", "program": "dft", "energy_above_hull_meV_per_atom": 37, "magnetic_order": "antiferromagnetic"}, "notes_on_the_results": {"notes": ["Every transition is moved up by 0.78 eV, which makes the least direct gap 1.91 eV, as in HSE06. The band gap in HSE06 is 1.43 eV, and without phonons nothing is absorbed between the two.", "The transition across r²SCAN's least direct gap is weak: its Kane energy 2|p|²/m is 0.37 eV, as a mean over polarisations (0.13 across c and 0.84 along c). The first transition at that point whose mean Kane energy is 1 eV or more lies 1.08 eV higher.", "The polarisations' onsets lie close together: their spread, from where one reaches 1 per μm to where all do, is 0.02 eV.", "Up to 9 eV, the mean ε₂, smoothed by 0.1 eV, has peaks of 15 at 2.9 eV, 7.2 at 5.4 eV and 7.0 at 6.7 eV.", "Light of 589 nm lies above the direct gap, so the index there is the real part of a complex one, which we haven't tested and which can change fast with the wavelength. The mean index doesn't rise from 656 nm to 486, where it is 4.28 and 4.21, so it has no Abbe number.", "Sunlight (AM1.5G) offers 31.6 mA/cm² above the band gap of 1.43 eV, of which a film 500 nm thick on a mirror, with no reflection at its front, absorbs 16.5 by direct transitions. With only the radiative loss of a perfect absorber with that gap, a film's efficiency would be 17.0%. With so indirect a gap a real film also absorbs with a phonon's help, as silicon does, and could be far more efficient.", "The remaining notes are on the crystal's structure and ground state.", "Another structure of this formula, a measured one (COD 9012113) in space group R3m, lies 27 meV per atom below the crystal.", "Without a U, the gap in r²SCAN of a compound with moments on an open d shell can be several times too narrow."]}, "run_times": {"this_property": ["HSE06 single point with band energies (8 atoms, 72 k-points, bands at 3 k-points, spin-polarised): 34 s on 16 vCPUs (AMD EPYC).", "r²SCAN single point with independent-particle optics (8 atoms, 324 k-points, 83 bands, k·p interpolation between the k-points, spin-polarised): 44 s on 4 vCPUs (AMD EPYC).", "r²SCAN single point with independent-particle optics (8 atoms, 324 k-points, 1 k-point for the optics, 22 empty bands, spin-polarised): 24 s on 4 vCPUs (AMD EPYC).", "Together these used 14 vCPU-minutes."]}}